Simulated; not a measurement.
{"formula": "HoMn4Al8", "space_group": "I4/mmm", "property": "dilute substitutional solute", "of": {"solute": "Ni"}, "method": {"name": "r²SCAN supercell, relaxed in a fixed cell and corrected for its strain", "program": "our DFT code", "known_error": "In pure non-magnetic metals, plain r²SCAN missed 22 measured heats of solution by 0.13 eV on average and up to 0.5, 32 changes of volume by 0.6 Å³ and up to 3.8, with transition metals' the worst, and 18 bindings with a vacancy by 0.07 eV and up to 0.2, and all three heats at saturation were 0.3 to 0.7 eV too high; no compound was checked; no magnet was checked in this functional."}, "notes": ["One atom of Ni took the place of one of Mn or Al or Ho in an antiferromagnetic supercell of 52 atoms that repeats every 10.2 Å, and the atoms were relaxed in the fixed cell. Each of four unlike sites was calculated.", "An element's sites are numbered in the order in which the structure lists them.", "The remaining notes are on the crystal's structure and ground state.", "Ho is calculated as trivalent, with its 4f electrons held in the core, so their moment and levels are left out. Its PAW file is pslibrary's, regenerated with an added f projector that was set by agreement with VASP.", "A non-collinear magnetic order, of which none was calculated, may be lower.", "r²SCAN can give a metal moments that are too large, or that the real one lacks, and can choose the wrong order."], "caution": "The crystal's structure or ground state is in some doubt; see the notes after the results.", "structure": {"cell": {"a": 8.874, "c": 5.08}, "sites": [["Ho", "2a", 0, 0, 0], ["Mn", "8f", 0.25, 0.25, 0.25], ["Al", "8i", 0.3417, 0, 0], ["Al", "8j", 0.2793, 0.5, 0]], "relaxed_in": "r²SCAN", "starting_structure": "a calculated one from the Materials Project"}, "values": {"replaces": "Mn", "heat_of_solution_from_its_element_eV": -1.23, "chemical_potential_of_the_replaced_atom_for_that_heat_from_its_element_eV": -0.6, "heat_of_solution_at_saturation_eV": 0.24, "change_of_volume_Å3_per_solute_atom": -3.7, "solute_moment_μB": 0.1}, "ground_state": {"method": "r²SCAN", "program": "our DFT code", "energy_above_hull_meV_per_atom": 0, "magnetic_order_without_4f_moments": "antiferromagnetic"}, "notes_on_the_results": {"notes": ["Its heat of solution on Mn is −1.23 eV, counted from ferromagnetic fcc Ni (space group Fm-3m), so dissolving it gives off heat. That is for the growth of the host that favours the solute most, with a chemical potential, counted from the element at 0 K, of −0.60 eV for Mn, in equilibrium with solid HoAl₂ from the Materials Project and solid HoMn₃Al₉ (structure by analogy). The heat would be 0.02 eV on Al2, 0.32 eV on Al1 and 1.68 eV on Ho, in the growth that favours each. So those differences needn't be site preferences. The Ni prefers the site of Mn to that of Al2 by 1.37 eV where the host is grown poorest in Mn or Ho, and the site of Mn to that of Al2 by 1.07 eV where it is poorest in Al. At saturation the heat on Mn is 0.24 eV, with chemical potentials, counted from the elements at 0 K, of −1.29 eV for Ni and −0.42 eV for Mn, in equilibrium with solid HoAl₂ from the Materials Project, solid MnAl from the Materials Project and solid HoNi₃Al₉ (structure by analogy). That heat depends on how stable solid HoNi₃Al₉ really is, for which only a predicted structure was used. The higher the heat at saturation, the less dissolves.", "With the Ni on Mn, relaxing moves the nearest atoms: 2 Mn by 0.01 Å outwards; 8 Al by 0.02 Å inwards. The Ni stays on the site, and as nearest neighbours has 8 Al at 2.54 to 2.66 Å and 2 Mn at 2.55 Å. By the cell's stress and the host's bulk modulus, each atom of Ni would shrink the crystal by 3.7 Å³, or 24% of a mean atom's volume. The Ni has a moment of 0.14 μB. A real solute's may fluctuate or be screened, which this calculation can't show, and its size and heat depend on it. The cell has a net moment of 2.71 μB, along the solute's.", "On Al2 the Ni would change the volume by −3.0 Å³, has next to no moment, and has 4 Mn at 2.55 Å and 6 Al at 2.59 to 2.79 Å. On Al1 it would change the volume by −3.4 Å³, has next to no moment, and has 5 Al at 2.60 to 2.76 Å, 4 Mn at 2.71 Å and 1 Ho at 3.06 Å. On Ho it would change the volume by −4.0 Å³, ends 1.03 Å off the site, has next to no moment, and has 8 Al at 2.49 to 2.87 Å.", "No site between the atoms was calculated. Each cell was relaxed again after the Ni had been pushed 0.3 Å off its place, so that no symmetry could hold it. That lowered the cell's energy by 0.64 eV for the lone Ni on Ho, and the results above are for that form. A lower form may still have been missed. Zero-point motion and the entropy of vibrations are left out. The 4f electrons of Ho are held in the core, so their moments are left out, and their number can't change.", "The remaining notes are on the crystal's structure and ground state.", "Against the structure on which the magnetic orders were first compared, the lowest one's relaxation strains the crystal by up to 2.3% and shifts atoms by up to 0.04 Å."]}, "run_times": {"this_property": ["Choice of a supercell: 3 s on 16 vCPUs (AMD EPYC).", "Our DFT code, r²SCAN single point, 18 runs (spin-polarised): from 35 s (52 atoms, 3×3×3 k-mesh) to 9.5 min (52 atoms, 192 k-points) on 16 vCPUs (Intel Xeon), summing to 49 min.", "Our DFT code, r²SCAN relaxation in a fixed cell, 13 runs (52 atoms, 3×3×3 k-mesh, spin-polarised): from 29 s (4 steps) to 5.8 min (13 steps) on 16 vCPUs, summing to 29 min.", "Together these used 21 vCPU-hours.", "Its runs, timed or not, include those on the perfect crystal, but not any shared ones behind its elements' energies and its competing phases."]}}